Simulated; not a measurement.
{"formula": "K2BaSbH", "space_group": "P4/mmm", "property": "relaxed structure and formation energy", "method": {"name": "r²SCAN+rVV10", "program": "dft"}, "notes": ["A learned potential took the relaxation's first steps, and DFT finished it. No distortion of lower symmetry was looked for, except any that an order of spins or orbitals brings, so the crystal may be unstable against one.", "The values with spin–orbit coupling rest on a further run, with no atom moved. All the others leave it out.", "The hull is built from a list of measured and predicted phases of these elements, in the same method. Most of those were relaxed by a learned potential and then loosely by DFT, which in a few left the potential's cell as it was.", "The formation energy leaves out zero-point energy, which matters with so much hydrogen.", "The formation energy is relative to bcc K, bcc Ba, rhombohedral Sb and H₂ molecules.", "Our list of phases has no other structure of this formula, so none was compared.", "Without spin–orbit coupling, a narrow gap in r²SCAN+rVV10 of a compound of Sb, Te, Hg or Tl can be too wide as well as too narrow.", "With spin–orbit coupling a gap in r²SCAN+rVV10 is usually too narrow, so it needn't be nearer the real one than the gap without."], "values": {"formation_energy_eV_per_atom": -0.729, "energy_above_hull_meV_per_atom": 12, "cohesive_energy_eV_per_atom": 2.57, "band_gap_eV": 0.85, "gap_is_direct": false, "least_direct_gap_eV": 0.99, "density_g_per_cm3": 3.67, "volume_Å3_per_atom": 30.65, "magnetic_order": "none", "formation_energy_with_spin_orbit_eV_per_atom": -0.729, "band_gap_with_spin_orbit_eV": 0.64, "least_direct_gap_with_spin_orbit_eV": 0.8, "dimensions_of_bonding": 3, "is_polar": false, "nearest_neighbours_Å": {"K–H": 2.6, "Ba–H": 2.84, "Ba–Sb": 3.67}, "neighbours": {"K": "2 H at 2.60 Å (180° apart), 4 K at 3.67 Å, 4 Ba at 3.85 Å and 4 Sb at 3.85 Å", "Ba": "2 H at 2.84 Å (180° apart) and 4 Sb at 3.67 Å", "Sb": "4 Ba at 3.67 Å and 8 K at 3.85 Å [cuboctahedron]", "H": "4 K at 2.60 Å and 2 Ba at 2.84 Å [HK₄Ba₂ octahedron]"}, "lowest_mixture_of_other_formulas": [{"formula": "KBaSb", "space_group": "P6_3/mmc", "share_of_atoms": 0.6, "formation_energy_eV_per_atom": -1.029, "structure_is_from": "OQMD"}, {"formula": "KH", "space_group": "Fm-3m", "share_of_atoms": 0.4, "formation_energy_eV_per_atom": -0.309, "structure_is_from": "the Materials Project"}], "energy_above_that_mixture_meV_per_atom": 12}, "structure": {"cell": {"a": 5.197, "c": 5.674}, "sites": [["K", "2e", 0, 0.5, 0.5], ["Ba", "1a", 0, 0, 0], ["Sb", "1c", 0.5, 0.5, 0], ["H", "1b", 0, 0, 0.5]], "relaxed_in": "r²SCAN+rVV10", "before_relaxation": {"source": "a calculated one from the Alexandria database", "space_group": "P4/mmm", "cell": {"a": 5.252, "c": 5.781}, "sites": [["K", "2e", 0, 0.5, 0.5], ["Ba", "1a", 0, 0, 0], ["Sb", "1c", 0.5, 0.5, 0], ["H", "1b", 0, 0, 0.5]]}}, "notes_on_the_results": {"notes": ["No moments survive from a start with parallel spins.", "The band gap is indirect, from Γ to A. The least direct gap lies at Γ."], "on_the_method": {"known_error": "On compounds with a large volume per atom in our tests, it missed measured formation enthalpies by 0.06 eV per atom and volumes by 1.7% on average. Its competing phases and elements may have used any of our builds. Put on one zero, their energies agreed within 0.13 meV per atom in nine of ten, but about one magnetic run in fifty ended in another state."}}, "run_times": {"relaxation_and_ground_state": ["The learned potential PET-MAD, first guess at the structure, which DFT may not use (5 atoms): 9 s on 4 vCPUs (AMD EPYC).", "r²SCAN+rVV10 single point, 3 runs (5 atoms): from 6 s (5×5×5 k-mesh) to 12 s (250 k-points) on 4 vCPUs (Intel Xeon), summing to 26 s.", "r²SCAN+rVV10 relaxation (5 atoms, 128 k-points, 5 steps): 19 s on 4 vCPUs (Intel Xeon).", "r²SCAN+rVV10 single point with band energies, 2 runs (5 atoms, 150 k-points): 8 s (bands at 30 k-points) and 17 s (bands at 98 k-points) on 4 vCPUs (Intel Xeon).", "r²SCAN+rVV10+SOC single point with band energies (5 atoms, 5×5×5 k-mesh, bands at 10 k-points): 15 s on 4 vCPUs (Intel Xeon).", "r²SCAN+rVV10+SOC single point with band energies (5 atoms, 5×5×5 k-mesh, with a search for the band edges over many further k-points): 8 s on 16 vCPUs (Intel Xeon).", "Together these used 8.4 vCPU-minutes."]}}